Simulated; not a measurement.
{"formula": "Li2PtO3", "space_group": "C2/m", "property": "Bader charges", "method": {"name": "r²SCAN, with Bader's analysis of the density", "program": "our DFT code", "known_error": "In our tests on over 100 crystals, our DFT code's and VASP's mean charges of an element differed by 0.01 e in the median, and by about 0.3 e at most, in perchlorates, where our DFT code's match a calculation with all the electrons."}, "notes": ["A Bader charge is not an oxidation state: in a salt it's usually smaller, and in an alloy it also counts how the atoms share the space.", "Our own script averages the atoms' charges, and gives any maximum of the density on a bond between two like atoms of a non-metal or metalloid to those atoms.", "The values leave out spin–orbit coupling.", "The remaining notes are on the crystal's structure and ground state.", "In our tests on compounds of Rh, Ir, Pd, Pt or Au with oxygen or a halogen, the gap in r²SCAN was typically 30 to 50% narrower than HSE06's, which may itself be too wide."], "structure": {"cell": {"a": 5.195, "b": 8.986, "c": 5.071, "beta": 110}, "sites": [["Li", "2a", 0, 0, 0], ["Li", "2d", 0, 0.5, 0.5], ["Li", "4g", 0, 0.3372, 0], ["Pt", "4h", 0, 0.1667, 0.5], ["O", "4i", 0.2319, 0, 0.7357], ["O", "8j", 0.249, 0.1735, 0.2668]], "relaxed_in": "r²SCAN", "starting_structure": "a calculated one from the Open Quantum Materials Database"}, "values": {"mean_charges_e": {"Li": 0.91, "Pt": 1.53, "O": -1.12}, "mean_basin_volumes_Å3": {"Li": 3.0, "Pt": 12.2, "O": 12.5}}, "ground_state": {"method": "r²SCAN", "program": "our DFT code", "energy_above_hull_meV_per_atom": 0, "magnetic_order": "none"}, "run_times": {"this_property": ["Our DFT code, r²SCAN single point with Bader charges (12 atoms, 392 k-points): 14 s on 4 vCPUs (AMD EPYC)."]}}